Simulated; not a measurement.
{"fragment": "SiH3SiH2SiH2", "formula": "Si3H7", "covered_by": "F*, 18 in the cell, or 14.5 a nm²", "face": "tetragonal MoSi₂(112)", "about": "Part of a network of reactions for the thermal atomic layer deposition of MoSi2 on itself. The slab was cut from the crystal at rev-vdW-DF2's lattice (a = 3.215, c = 7.867 Å), and is 8.3 Å thick, with its lowest 57% of atoms held and Si outermost. In rev-vdW-DF2 it had the lowest surface energy of 19 endings of 9 low-index faces that aren't polar, each in its smallest cell, at chemical potentials midway between those of the film's equilibria with its two neighbouring solids. In rev-vdW-DF2's tests of this slab with Cl, CO and an adatom, a finer k-mesh than the energies' moved an energy of adsorption by up to 0.02 eV (1.8%), a wider cell (where the site was the same) by 0.03 eV (2.3%), and more held layers by 0.09 eV (7.4%), where the percentages are of those energies' mean size. Its outer atoms shift off their symmetric places, in patterns that lie within 0.02 eV a cell of one another. The film is taken to be this form of the crystal, though it may grow in another, or be amorphous.", "method": "Plane-wave PAW DFT in our DFT code. rev-vdW-DF2 made the structures and vibrations, from starts that learned potentials proposed, and r²SCAN+rVV10, optB88-vdW and RPBE are single points on those structures. optB88-vdW is close kin to rev-vdW-DF2, so their agreement shows little. RPBE has no dispersion, so it binds large fragments too weakly, to the slab and to each other. A star marks what is adsorbed. Energies are electronic, with no zero-point energy unless they say so. PET-MAD ran with D3 dispersion. The slab is Mo24Si60, with its lowest 48 atoms held, in a cell of 1.24 nm² by 27.5 Å, with a dipole correction. Its k-mesh is 2×2 shifted for structures and 3×3 for energies, which are extrapolated from a Gaussian smearing of 0.2 eV. Each energy had a search for lower electronic states. rev-vdW-DF2's also tested for a magnet, and the other methods have spin only where it found one. In a bond or a structure the slab's atoms are marked (s) and the layer's (l), and z is from the slab's highest atom under the layer alone. Atoms count as bonded within 1.22 times the sum of their covalent radii plus 0.1 Å, and hollows of different stacking aren't told apart. Wavenumbers are with the slab held still, so by the reduced mass the stretch of a bond to one of its atoms is too low, by up to about half where that atom is much the lighter. The layer is held still too, so the stretch of a heavy atom's bond to one of its light atoms can be several times too low. The layer's copies are spectators, and whatever the equation names is added to them. Every structure has that same count, which stay whole on the slab but are arranged anew, and its energy is taken against the layer alone, as its own search arranged it, which needn't be the lowest way. What is added can squeeze the spectators into the rest of a small cell, which can cost more than on a wide face at this coverage. Only a metal atom that is added, bare or in a complex, may bond to spectators, and not if one of its ligands is their like. Any other bond to one counts as another species, and so as another step. Whether such a layer would form, or last at a process's temperature, isn't tested here.", "the_layer_alone_in_rev-vdW-DF2": {"copies_by_their_bonds": {"F to 1 Si": 13, "F to 1 Mo and 1 Si": 3, "F to 2 Si": 2}, "it_rebuilds_the_face": "It moves atoms of the slab by up to about 1.5 Å."}, "known_errors": ["Against 9 binding energies of H, O and small molecules on Ru, Rh and Ir, derived from measurements, the mean absolute error was 0.33 eV (29% of the mean size) in rev-vdW-DF2, 0.49 (43%) in r²SCAN+rVV10, 0.33 (29%) in optB88-vdW and 0.29 (25%) in RPBE. In rev-vdW-DF2, all of them were too strong. RPBE's error is mostly that of NH₃ and two alkanes, which it binds too weakly or not at all. In rev-vdW-DF2, 7 differences between them of over 0.2 eV (0.61 on average) were 25% off, and 100% had the right sign. So rev-vdW-DF2 missed our pass mark (0.2 eV and 25%, with differences under 50% off and 85% right in sign). Trends between faces are barely tested. No measured case had a halogen, a precursor or a large ligand, or was on Mo or a compound.", "That check is of clean faces. Among spectators only two values were checked, water's binding among O on Ru and CO's barrier to burning among O on Rh (with 0.44 of a layer, against the measured 0.5), and the mean absolute error was 0.18 eV (20% of the mean size) in rev-vdW-DF2, 0.33 (37%) in r²SCAN+rVV10, 0.18 (21%) in optB88-vdW and 0.27 (30%) in RPBE. These are too few for a pass.", "A lower arrangement may exist. A fragment that is no step's reactant has seldom had such a start.", "Of 161 random states and tops on covered faces, a search twice as long from another seed found one lower by over 0.1 eV for 29 (18%), by 1.12 eV at most, and only a higher one for 25. It found one for 1 of the 2 that had none.", "In 14 random cases with no spin in the narrower cells, VASP's r²SCAN+rVV10 gave the saddles' heights over their two ends within 0.008 eV of this program's on average (1.0% of their mean size), and 0.04 eV at worst."], "search": "The learned potential PET-MAD relaxed 124 starts, and then 64 changes to the lowest. Some were set aside, as one of the slab's atoms left its site (34 starts); it bonded to a spectator (22 starts); a spectator rose out of contact with the slab (9 starts); it broke up (2 starts). Another learned potential relaxed the lowest again. DFT relaxed 4 of the proposed structures.", "reaction": "3 SiH4(g) → SiH3SiH2SiH2* + 2.5 H2(g)", "its_energy_eV": {"covered": {"rev-vdW-DF2": 0.01, "r²SCAN+rVV10": -0.18, "optB88-vdW": -0.12, "RPBE": 1.37, "range": "1.55 eV, 369% of their mean size (0.19 eV without RPBE)", "signs": "differ, but only by RPBE's"}, "clean": {"rev-vdW-DF2": -1.02, "r²SCAN+rVV10": -1.05, "optB88-vdW": -1.06, "RPBE": -0.19}}, "rise_from_the_clean_face_eV": {"rev-vdW-DF2": 1.03, "r²SCAN+rVV10": 0.87, "optB88-vdW": 0.94, "RPBE": 1.56, "range": "0.69 eV, 63% of their mean size (0.16 eV without RPBE)", "signs": "agree"}, "in_rev-vdW-DF2": {"bonded": "Si to 1 Si", "bonded_on_the_clean_face": "Si to 1 Si", "bonds_to_the_slab_Å": {"Si1–Si(s)": [2.41]}, "own_bonds_Å": {"Si1–H2": 1.49, "Si1–H3": 1.5, "Si1–Si4": 2.35, "Si4–H5": 1.49, "Si4–H6": 1.5, "Si4–Si7": 2.34, "Si7–H8": 1.49, "Si7–H9": 1.49, "Si7–H10": 1.49}, "bader_charge_e": 0.33, "bader_charges_e": {"Si1": 1.36, "Si4": 1.32, "Si7": 2.01}, "work_function_eV": {"the_layer_alone": 6.87, "with_it": 6.13}, "wavenumbers_cm-1": "43 60 68 75 103 134 202 232 326 362 387 454 484 497 621 658 707 730 842 875 902 911 924 2116 2120 2159 2170 2177 2184 2216", "to_the_nearest_spectators_Å": ["H8–F(l) 2.52", "H5–F(l) 2.69", "Si1–F(l) 3.09"], "structure_Å": "Si1 0.00 0.00 1.93; H2 1.29 -0.51 2.48; H3 -0.09 1.47 2.20; Si4 -1.66 -1.18 3.12; H5 -1.74 -2.58 2.64; H6 -1.05 -1.19 4.49; Si7 -3.74 -0.13 3.26; H8 -4.24 0.21 1.90; H9 -4.73 -1.03 3.93; H10 -3.59 1.13 4.05; Si(s) 0.20 -0.05 -0.47; F(l) -5.68 0.72 -0.11; F(l) -3.87 -3.71 1.45; F(l) -1.99 1.55 0.13"}, "notes_on_the_results": {"doubts": ["SiH3SiH2SiH2*, with the layer, moves an atom of the slab by about 1.46 Å, so it doesn't simply lie on the face as that was cut."]}, "run_times": ["a search for a fragment's layers with the learned potential PET-MAD (113 atoms): 2,383 s on 16 vCPUs (AMD EPYC).", "anneals by molecular dynamics, and relaxations with a learned potential, and not DFT (102 atoms): 85 s on one shared H100.", "relaxations with a learned potential, and not DFT, 2 runs (102 to 112 atoms): 2 to 3 s each on one shared H100.", "rev-vdW-DF2 relaxation of a slab in our DFT code, 9 runs (102 to 112 atoms): 67 to 296 s each on 16 vCPUs (AMD EPYC, Intel Xeon).", "rev-vdW-DF2 single point on a slab in our DFT code, with a search for lower electronic states, 4 runs (102 to 112 atoms): 32 to 362 s each on 16 vCPUs (AMD EPYC, Intel Xeon).", "a search for a fragment's poses with the learned potential PET-MAD (94 atoms): 526 s on 16 vCPUs (AMD EPYC).", "a search for a fragment's poses among spectators with the learned potential PET-MAD (112 atoms): 1,575 s on 16 vCPUs (AMD EPYC).", "r²SCAN+rVV10 single point on a slab in our DFT code, with a search for lower electronic states, 2 runs (102 to 112 atoms): 131 to 137 s each on 16 vCPUs (AMD EPYC).", "optB88-vdW single point on a slab in our DFT code, with a search for lower electronic states, 2 runs (102 to 112 atoms): 46 to 64 s each on 16 vCPUs (AMD EPYC, Intel Xeon).", "RPBE single point on a slab in our DFT code, with a search for lower electronic states, 2 runs (102 to 112 atoms): 32 to 71 s each on 16 vCPUs (AMD EPYC, Intel Xeon).", "rev-vdW-DF2 force constants of an adsorbate by finite differences in our DFT code, 2 runs (112 atoms): 398 to 1,034 s each on 16 vCPUs (AMD EPYC, Intel Xeon)."]}